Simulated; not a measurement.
{"formula": "Sr3BiN", "space_group": "Pm-3m", "property": "surface energy and band edges", "of": {"face": "(1 0 0)", "termination": "half a plane of Sr2N, with SrBi at 2.60 Å beneath it as cut"}, "method": {"name": "r²SCAN+rVV10 on a slab, with HSE06 for the band edges that are marked so", "program": "dft", "known_error": "In our tests on ten faces, ionisation energies were on average 0.4 eV off in HSE06 and 0.8 in r²SCAN, and up to 1.1 and 1.7 too low (MgO), and seven faces' affinities 0.3 and 0.4 eV off on average, and up to 0.9 and 1.2; the surface energy is untested."}, "notes": ["The band edges are the crystal's own, and leave out the face's states in the gap.", "The cut leaves half of one plane on each side, and a face that ends in a whole plane can have very different values.", "The cut breaks 14.8 Sr–Bi (3.68 Å) and 7.4 Sr–N (2.60 Å) bonds per nm², for the two new faces together.", "The slab is bare and stoichiometric. A learned potential (PET-OMat) chose its cut and starting positions, from which r²SCAN+rVV10 relaxed it, with its middle held. A reconstruction may have been missed.", "The remaining notes are on the crystal's structure and ground state.", "The ground state's two gaps alone don't show whether spin–orbit coupling has inverted the bands.", "Without spin–orbit coupling, the gap in r²SCAN+rVV10 of a compound of Pb, Bi or Po can be far wider than the real one, as it is in PbTe and Bi₂Te₃.", "With spin–orbit coupling a gap in r²SCAN+rVV10 is usually too narrow, unless the bands are inverted, so it needn't be nearer the real one than the gap without."], "caution": "Some of these results are doubtful; see the notes after them.", "values": {"surface_energy_J_per_m2": 0.98, "ionisation_energy_eV": 2.05, "electron_affinity_eV": 1.51, "ionisation_energy_hse06_eV": 2.17, "electron_affinity_hse06_eV": 1.25, "gap_at_face_eV": 0.28, "empty_surface_states_below_conduction_bottom_eV": 0.26, "tensile_surface_stress_averaged_over_directions_N_per_m": 0.8, "outer_atoms_move_out_from_slab_middle_A": {"Sr": {"least": -0.25, "greatest": -0.07}, "N": -0.16}}, "structure": {"cell": {"a": 5.199}, "sites": [["Sr", "3c", 0, 0.5, 0.5], ["Bi", "1a", 0, 0, 0], ["N", "1b", 0.5, 0.5, 0.5]], "relaxed_in": "r²SCAN+rVV10", "starting_structure": "a calculated one from the Materials Project", "slab": {"atoms": 40, "thickness_A": 20.8, "surface_cell": {"a": 5.2, "b": 10.4, "gamma": 90.0}}}, "ground_state": {"method": "r²SCAN+rVV10", "program": "dft", "energy_above_hull_meV_per_atom": 0, "magnetic_order": "none"}, "notes_on_the_results": {"notes": ["The values leave out spin–orbit coupling, which takes the crystal's gap from 0.54 to 0.33 eV, and can move both band edges. If it inverts the bands, the real face may have states that cross the gap.", "Another cut of this face, which the learned potential puts about as low or lower, wasn't calculated to the end or failed a check.", "The remaining notes are on the crystal's structure and ground state.", "Learned potentials relaxed some other structures of this formula and put them higher, and DFT didn't calculate them, so one may still be lower."]}, "run_times": {"this_property": ["The learned potential PET-OMat, first guess at the structure, which DFT may not use (5 atoms): 11 s on 4 vCPUs (AMD EPYC).", "The learned potential PET-OMat, screening and relaxations of candidate slabs, 3 runs (at most 128 atoms): from 25 s (1 face) to 97 s (7 faces) on 16 vCPUs (AMD EPYC), summing to 2.7 min.", "r²SCAN+rVV10 single point, 10 runs: from 9 s (5 atoms, 252 k-points) to 65 s (30 atoms, 8 k-points, cell with vacuum) on 4 vCPUs (AMD EPYC), summing to 3.6 min.", "r²SCAN+rVV10 single point, 13 runs (cell with vacuum): from 20 s (20 atoms, 121 k-points) to 2.4 min (45 atoms, 55 k-points) on 16 vCPUs (AMD EPYC), summing to 13 min.", "r²SCAN+rVV10 relaxation in a fixed cell, 9 runs (cell with vacuum): from 20 s (20 atoms, 15 k-points, 5 steps) to 2.9 min (90 atoms, 6 k-points, 6 steps) on 16 vCPUs (AMD EPYC), summing to 11 min.", "r²SCAN+rVV10 single point with band energies, 3 runs (cell with vacuum): from 70 s (30 atoms, 24 k-points, bands at 22 k-points) to 5.1 min (90 atoms, 9 k-points, bands at 12 k-points) on 16 vCPUs (AMD EPYC), summing to 7.6 min.", "r²SCAN+rVV10 single point with band energies, 2 runs (5 atoms, bands at 1 k-point): 5 s (108 k-points) and 6 s (128 k-points) on 4 vCPUs (AMD EPYC).", "HSE06 single point (5 atoms, 108 k-points): 8 s on 16 vCPUs (AMD EPYC).", "HSE06 single point, 3 runs (cell with vacuum): from 6.8 min (20 atoms, 12 k-points) to 22 min (30 atoms, 8 k-points) on 16 vCPUs (AMD EPYC), summing to 43 min.", "HSE06 single point (60 atoms, 4 k-points, cell with vacuum): 2.3 h on 32 vCPUs (AMD EPYC).", "Together these used 95 vCPU-hours.", "These runs were for 5 cuts of its faces together."]}}